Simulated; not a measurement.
{"series": "Pairs of Y on a site of Hf with a defect on a site of Hf in zircon-type HfSiO4, at the charge +1", "what_changes": "the partner", "about": "These values are gathered from the members' own records, and the series may have further members that aren't given here. A pair of members is compared in the methods that have both. The methods disagree on it if two put it in opposite orders, each by more than any stated margin, and it's otherwise too close to tell if one is within that margin. Signs are counted likewise. A percentage is null where the mean size is within the margin. Agreement between methods doesn't show that they're right.", "quantities": [{"quantity": "the relaxation volume with the Fermi level tied to the conduction band's edge, in Å³", "methods_and_checks": ["Plane-wave PAW DFT, from supercells' stresses, with each method on its own lattice. Against measurements, and as a share of their mean size, HSE06 missed the volumes of 12 dopants in Si, Ge, GaAs and diamond by 20% on average, the pressure shifts of 16 levels in Si, Ge, GaAs and InP by 19%, and the traceless dipoles of 6 defects in Si and diamond by 26%, with every clear sign right. Most of those levels' shifts are largely the band's own. No other host was checked, and so no oxide or nitride."], "members": [{"member": "La on a site of Hf", "HSE06": 31.4, "DD-r²SCAN": 32.0, "HSEsol": 29.8}, {"member": "Ti on a site of Hf", "HSE06": 8.4, "DD-r²SCAN": 8.4, "HSEsol": 7.4}], "agreement": {"margin": 0.7, "all methods": {"on_each_member's_sign": {"agree": 2, "disagree": 0}, "on_each_pair's_order": {"agree": 1, "disagree": 0}}, "DD-r²SCAN against HSE06": {"on_each_member's_sign": {"agree": 2, "disagree": 0}, "on_each_pair's_order": {"agree": 1, "disagree": 0}, "mean_difference": 0.3, "mean_absolute_difference_as_percent_of_the_mean_size": 1.5, "mean_absolute_difference_in_changes_between_members_as_percent_of_their_mean_size": 2.6}, "HSEsol against HSE06": {"on_each_member's_sign": {"agree": 2, "disagree": 0}, "on_each_pair's_order": {"agree": 1, "disagree": 0}, "mean_difference": -1.3, "mean_absolute_difference_as_percent_of_the_mean_size": 6.5, "mean_absolute_difference_in_changes_between_members_as_percent_of_their_mean_size": 2.6}}}]}